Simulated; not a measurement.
{"formula": "PdHfSe2", "space_group": "P2_1/c", "property": "band gap", "method": {"name": "HSE06, without phonons or spin–orbit coupling, but for the values that name the coupling", "program": "dft", "known_error": "In our tests on nine compounds of Pd, Pt or Ir without moments, none an oxide, fluoride or chloride, HSE06 missed the measured gap by 0.3 eV on average, either way."}, "notes": ["The change that spin–orbit coupling makes to the gap is from HSE06 made self-consistent with it."], "values": {"band_gap_eV": 0.94, "gap_type": "direct", "valence_top_at": "Γ", "conduction_bottom_at": "Γ", "least_direct_gap_eV": 0.94, "band_gap_with_spin_orbit_eV": 0.92, "least_direct_gap_with_spin_orbit_eV": 0.92}, "structure": {"cell": {"a": 7.533, "b": 6.714, "c": 8.279, "beta": 117.64}, "sites": [["Pd", "4e", 0.1126, 0.1634, 0.0598], ["Hf", "4e", 0.0476, 0.5495, 0.8156], ["Se", "4e", 0.2236, 0.7048, 0.1688], ["Se", "4e", 0.318, 0.2324, 0.3955]], "relaxed_in": "r²SCAN+rVV10", "starting_structure": "a guess, made by putting other elements into a known structure and scaling its cell"}, "ground_state": {"method": "r²SCAN+rVV10", "program": "dft", "energy_above_hull_meV_per_atom": 170, "band_gap_eV": 0.51, "band_gap_with_spin_orbit_eV": 0.5, "magnetic_order": "none"}, "run_times": {"this_property": ["HSE06 single point with band energies (16 atoms, 40 k-points, bands at 1 k-point): 51 s on 16 vCPUs (AMD EPYC).", "HSE06 single point, 2 runs (16 atoms): 24 s (18 k-points) and 44 s (40 k-points) on 16 vCPUs (AMD EPYC).", "HSE06+SOC single point (16 atoms, 18 k-points): 2.6 min on 32 vCPUs (AMD EPYC).", "Together these used 1.9 vCPU-hours."]}}